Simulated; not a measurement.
{"formula": "YAl2", "space_group": "Fd-3m", "property": "the elastic constants, and the bulk, shear and Young's moduli", "method": {"name": "small strains, starting from the crystal as relaxed in BLYP", "program": "our DFT code", "run_in": "BLYP", "as_run": ["Our DFT code strained the relaxed crystal, in BLYP."], "in_general": "The cell is strained slightly along each independent direction, its atoms are relaxed, and the elastic constants are read from the stresses, in the ground state's own method and magnetic order. The moduli are Hill's means for a dense polycrystal at 0 K. They say how a perfect crystal gives at first, and nothing of when it yields or breaks. Our DFT code, VASP or ABINIT gives the forces and stresses, and our own scripts fit the constants to them. Outside our DFT code they also relax the atoms, and they correct VASP's stress for its cutoff."}, "notes": ["Our DFT code strained the relaxed crystal, in BLYP."], "values": {"bulk_modulus_in_GPa": 71, "shear_modulus_in_GPa": 49, "Young's_modulus_in_GPa": 120}, "structure": {"origin_choice": 2, "cell": {"a": 7.96}, "sites": [["Y", "8a", 0.125, 0.125, 0.125], ["Al", "16d", 0.5, 0.5, 0.5]], "relaxed_in": "BLYP", "starting_structure": "a calculated one from the Materials Project"}, "notes_on_the_results": {"notes": ["Elastic constants in GPa (atoms relaxed under strains of about 2%): C₁₁ = 149, C₁₂ = 32.6, C₄₄ = 43.9.", "A polycrystal, by Hill's mean: bulk modulus 71.4 GPa, shear modulus 49.1 GPa, Young's modulus 120 GPa, Poisson's ratio 0.22."]}, "run_times": {"this_calculation": ["Our DFT code, BLYP relaxation in a fixed cell for the elastic constants, 2 runs (6 atoms, 12×12×12 k-mesh, 3 steps): 15 to 18 s each on 16 vCPUs (Intel Xeon)."]}}